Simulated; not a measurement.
{"formula": "ZrIn", "space_group": "I4_1/amd", "property": "orbital make-up of the electronic states", "method": {"name": "r²SCAN, with Löwdin's projections of the states", "program": "our DFT code", "known_error": "In our tests on 61 crystals, our DFT code and VASP agreed within 0.05 eV on a centre and 1 point on a share nine times in ten, but another choice of orbitals often changes a share by 10 to 60% of itself, and typically moves a centre by 0.1 eV, or by 0.3 for an early metal's d and 0.7 for a metal's p."}, "notes": ["Our DFT code projects the states on free atoms' orbitals, made orthogonal by Löwdin's method, and our own script averages over energy, so counts and shares are approximate.", "A shell's centre is the mean energy of the middle 80% of its filled states, over all its element's atoms, and its marks are the means around their 10% and 90% points. Its count includes its share of the bonds, so a formally empty shell has one too.", "Energies are from the Fermi level, and states are counted down to −17 eV. A shell may have gaps between its marks, so its centre is a mean and needn't be a level. Weight in a distant band can pull a mark far out, and the centre too.", "Densities of states are of both spins, and are converged to about 5%, except beside narrow peaks and in dips. Those at the Fermi level are averaged over about 0.1 eV, so beside a steep edge they take in its tail.", "The rest of the states lies in shells that aren't named, such as most elements' outer s, or in no orbital, as between the atoms. Most metals' empty p shells aren't projected on, so their neighbours' counts and shares take in part of that weight.", "These states are calculated without spin–orbit coupling, which would split In 5p."], "caution": "The crystal's structure or ground state is in some doubt; see the notes after the results.", "values": {"filled_shells": {"Zr 4d": {"electrons_per_atom": 3.1, "centre_eV": -1.46, "lower_mark_eV": -4.6, "upper_mark_eV": -0.3}, "In 5s": {"electrons_per_atom": 1.1, "centre_eV": -5.68, "lower_mark_eV": -7.7, "upper_mark_eV": -2.2}, "In 5p": {"electrons_per_atom": 2.2, "centre_eV": -2.37, "lower_mark_eV": -6.0, "upper_mark_eV": -0.6}}, "states_at_the_fermi_level_per_eV_per_atom": 0.4, "mean_states_per_eV_per_atom_in_ranges_from_the_fermi_level": {"−1.5 to 0 eV": 0.96, "−0.3 to 0 eV": 0.62, "0 to 0.3 eV": 0.37, "0 to 1.5 eV": 0.6}, "shares_at_the_fermi_level_percent": {"Zr 4d": 77, "In 5p": 17, "In 5s": 1, "the rest": 4}, "states_at_the_fermi_level_per_eV_per_atom_of_its_element": {"Zr 4d": 0.61, "In 5s": 0.012, "In 5p": 0.14}}, "structure": {"origin_choice": 2, "cell": {"a": 4.256, "c": 9.925}, "sites": [["Zr", "4a", 0, 0.75, 0.125], ["In", "4b", 0, 0.25, 0.375]], "relaxed_in": "r²SCAN", "starting_structure": "a calculated one from the Alexandria database"}, "ground_state": {"method": "r²SCAN", "program": "our DFT code", "energy_above_hull_meV_per_atom": 43, "magnetic_order": "none"}, "notes_on_the_results": {"notes": ["Within 1.5 eV of the Fermi level the density of states, per eV and atom and averaged over about 0.1 eV, is highest (1.17) at −0.75 eV. It stays above half of that from −1.68 to −0.12 eV, which reaches beyond those 1.5 eV. Within 1.5 eV of the Fermi level it is lowest (0.35) at +0.10 eV.", "The remaining notes are on the crystal's structure and ground state.", "The crystal lies 43 meV per atom above another structure of this formula, one from the Materials Project in space group P4/mmm."]}, "run_times": {"this_property": ["Our DFT code, r²SCAN single point with density of states (4 atoms, 9×9×9 k-mesh, 17×17×17 k-mesh for the density of states): 24 s on 4 vCPUs (AMD EPYC)."]}}